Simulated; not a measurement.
{"material": "amorphous Zr₀.₉Hf₀.₁O₁.₇₁N₀.₁₉ on AlGaAs₂", "family": "amorphous insulators on silicon, germanium and other cubic channels", "design": {"channel": "AlGaAs2", "host": "Zr", "guest": "Hf", "share": 0.1, "nitrogen": 0.1}, "what": "one cell of amorphous Zr₀.₉Hf₀.₁O₁.₇₁N₀.₁₉", "formula": "Hf3Zr31N6O59", "method": "Quenched from the melt with the learned potential PET-MAD, which also gave the vibrations, and relaxed with its cell in r²SCAN (our DFT code). The gap with vibrations is from one snapshot, so its difference from the gap at rest is noisy. A gap is at Γ. It passes over one filled level for every 20 anions, and up to as many empty ones that are spread over fewer than ten atoms. The optical permittivity is from r²SCAN in VASP.", "check_against_measurements": {"summary": "This method failed its check, against internal photoemission from one group on 12 channels and photoemission from seven groups on silicon. Between channels, a change in the insulator's conduction edge over the channel's valence edge was 0.68 eV off (root mean square), where 0.5 was allowed and predicting no change gives 0.70. A change of insulator was 0.69 eV off for electrons, against 0.64, and 0.87 for holes, against 0.92. Without silica, both were about twice as far off as predicting no change. Against internal photoemission, the conduction edges of insulators other than silica lay 0.5 eV too low on silicon, on average, and 0.5 eV too high on germanium. Barriers for holes were 0.7 eV too high on average, and Al₂O₃'s and HfO₂'s on silicon 0.9 to 2.3 eV too high. Nine of the alloy channels weren't compared, SiGe among them. The channel's gap, which the barrier for electrons subtracts, is unchecked, as are the density, the permittivity and the bonds.", "properties": {}}, "caveats": ["By our own rule, a cell is partly crystallised if its cations' strongest Bragg peak is over half a perfect crystal's. Glassy ones have 0.15 to 0.4 of it, and some lie between.", "The hybrid's gaps of these glasses can miss those of real films by about 2 eV either way. Silica's is 9.9 eV against a measured 8.9 (Afanas'ev and Stesmans, 2000)."], "quench_ps": 13.8, "partly_crystallised": false, "density_g_cm3": 5.714, "optical_permittivity_zz": 4.929, "gap_ev": {"r2scan": 3.598, "hse06": 4.534, "dielectric_dependent_pbe0": 4.888, "dielectric_dependent_pbe0_with_vibrations": 4.586}, "cations": {"Hf": {"anions_around": 6.0, "median_bond_angstrom": 2.121}, "Zr": {"anions_around": 6.387, "median_bond_angstrom": 2.138}}, "largest_force_left_ev_angstrom": 0.03, "structure_from_learned_potential": {"lattice_angstrom": [[10.867, 0.0, 0.0], [0.0, 10.867, 0.0], [0.0, 0.0, 10.867]], "sites_fractional": [["Hf", 0.0509, 0.7707, 0.6307], ["O", 0.2793, 0.5233, 0.0241], ["N", 0.8707, 0.7828, 0.6128], ["O", 0.5818, 0.5046, 0.9261], ["Zr", 0.2166, 0.5115, 0.3959], ["Zr", 0.4032, 0.8325, 0.8797], ["Zr", 0.7994, 0.1552, 0.2063], ["Zr", 0.493, 0.9821, 0.5987], ["O", 0.4249, 0.9638, 0.0144], ["O", 0.3671, 0.9373, 0.7263], ["O", 0.8639, 0.9892, 0.2844], ["Zr", 0.96, 0.5961, 0.2318], ["O", 0.0711, 0.6624, 0.7816], ["O", 0.6129, 0.8325, 0.1421], ["O", 0.1524, 0.6046, 0.2509], ["Zr", 0.9108, 0.3298, 0.9722], ["Zr", 0.7542, 0.6669, 0.504], ["N", 0.3299, 0.044, 0.5013], ["Zr", 0.328, 0.3692, 0.1331], ["O", 0.4134, 0.9734, 0.2875], ["O", 0.7506, 0.2941, 0.0797], ["O", 0.9119, 0.832, 0.9], ["O", 0.7672, 0.6432, 0.8661], ["O", 0.5753, 0.5534, 0.4562], ["Zr", 0.6342, 0.2155, 0.4745], ["Zr", 0.0929, 0.4878, 0.6974], ["O", 0.3787, 0.5044, 0.2689], ["O", 0.826, 0.7021, 0.0924], ["Zr", 0.2041, 0.2562, 0.8991], ["Zr", 0.5945, 0.3119, 0.9803], ["Hf", 0.0797, 0.2588, 0.2368], ["O", 0.3349, 0.1625, 0.147], ["O", 0.778, 0.2418, 0.5828], ["O", 0.6332, 0.5696, 0.1758], ["Zr", 0.3957, 0.5257, 0.8763], ["Zr", 0.9119, 0.8664, 0.1357], ["O", 0.6525, 0.9718, 0.692], ["Zr", 0.9486, 0.6354, 0.9308], ["O", 0.0298, 0.4232, 0.3253], ["N", 0.6314, 0.6812, 0.6603], ["Zr", 0.2006, 0.046, 0.6401], ["O", 0.6169, 0.0402, 0.4489], ["O", 0.394, 0.3308, 0.9436], ["O", 0.0518, 0.1048, 0.5549], ["O", 0.8018, 0.4916, 0.6037], ["Zr", 0.0119, 0.0069, 0.8915], ["Zr", 0.3389, 0.1479, 0.3377], ["O", 0.2466, 0.4266, 0.7809], ["O", 0.1016, 0.6077, 0.5454], ["N", 0.1548, 0.0802, 0.2939], ["O", 0.0954, 0.9235, 0.7427], ["O", 0.3123, 0.6805, 0.4413], ["Zr", 0.0137, 0.0197, 0.4004], ["O", 0.8469, 0.0298, 0.7956], ["O", 0.9265, 0.206, 0.3541], ["Zr", 0.4555, 0.6368, 0.5722], ["Zr", 0.5637, 0.4604, 0.2922], ["O", 0.9529, 0.2, 0.111], ["O", 0.0603, 0.9605, 0.0704], ["O", 0.9669, 0.7728, 0.2867], ["O", 0.0372, 0.3703, 0.5704], ["N", 0.1508, 0.3169, 0.0659], ["O", 0.3278, 0.4714, 0.5458], ["O", 0.6257, 0.0753, 0.2023], ["O", 0.7007, 0.7862, 0.3813], ["O", 0.928, 0.4895, 0.0694], ["Zr", 0.6423, 0.6783, 0.031], ["O", 0.5406, 0.1862, 0.6443], ["Zr", 0.2386, 0.6898, 0.0992], ["Hf", 0.2551, 0.9955, 0.0957], ["O", 0.843, 0.5477, 0.3766], ["Zr", 0.6146, 0.9967, 0.0243], ["N", 0.6028, 0.1426, 0.9047], ["Zr", 0.8898, 0.3782, 0.4649], ["O", 0.4567, 0.2807, 0.4411], ["O", 0.8045, 0.0104, 0.056], ["O", 0.5064, 0.4472, 0.7086], ["Zr", 0.7172, 0.1526, 0.7546], ["O", 0.6128, 0.8403, 0.9019], ["O", 0.4411, 0.6833, 0.9958], ["Zr", 0.7643, 0.8355, 0.7649], ["O", 0.3783, 0.6692, 0.7526], ["O", 0.9706, 0.4611, 0.8382], ["O", 0.1313, 0.8825, 0.4942], ["O", 0.7082, 0.3216, 0.342], ["O", 0.2522, 0.8358, 0.2143], ["O", 0.4739, 0.8314, 0.4875], ["O", 0.7491, 0.3333, 0.841], ["Zr", 0.6879, 0.5166, 0.7469], ["O", 0.2056, 0.0731, 0.9248], ["O", 0.0564, 0.7004, 0.0659], ["Zr", 0.2965, 0.8613, 0.3966], ["O", 0.0172, 0.2065, 0.8641], ["O", 0.2432, 0.8253, 0.9682], ["Zr", 0.5947, 0.9103, 0.3092], ["O", 0.5149, 0.335, 0.1555], ["O", 0.271, 0.2056, 0.7065], ["Zr", 0.3948, 0.3189, 0.628], ["O", 0.2457, 0.3223, 0.3153]]}, "structure_after_r2scan": {"lattice_angstrom": [[10.792, 0.035, 0.093], [0.035, 10.871, -0.223], [0.093, -0.223, 10.882]], "sites_fractional": [["Hf", 0.0494, 0.767, 0.6246], ["O", 0.2909, 0.5175, 0.0377], ["N", 0.8688, 0.7803, 0.6094], ["O", 0.5833, 0.5056, 0.9236], ["Zr", 0.2175, 0.5089, 0.3927], ["Zr", 0.4007, 0.8345, 0.8809], ["Zr", 0.7971, 0.1729, 0.1979], ["Zr", 0.4823, 0.9945, 0.6132], ["O", 0.4253, 0.9623, 0.0226], ["O", 0.3655, 0.9502, 0.744], ["O", 0.8339, 0.9952, 0.2827], ["Zr", 0.9676, 0.605, 0.2265], ["O", 0.0703, 0.6603, 0.7716], ["O", 0.6667, 0.8497, 0.1334], ["O", 0.1554, 0.6166, 0.2575], ["Zr", 0.9162, 0.3318, 0.9668], ["Zr", 0.7502, 0.667, 0.5029], ["N", 0.3209, 0.0348, 0.5013], ["Zr", 0.3355, 0.3588, 0.1364], ["O", 0.4432, 0.9601, 0.3072], ["O", 0.7554, 0.3104, 0.078], ["O", 0.9039, 0.8307, 0.9094], ["O", 0.7713, 0.6361, 0.8663], ["O", 0.571, 0.5501, 0.4607], ["Zr", 0.6277, 0.2263, 0.4798], ["Zr", 0.1078, 0.485, 0.685], ["O", 0.3809, 0.4968, 0.2748], ["O", 0.8345, 0.6873, 0.0926], ["Zr", 0.2082, 0.2475, 0.8987], ["Zr", 0.6008, 0.3155, 0.9745], ["Hf", 0.0806, 0.2559, 0.2361], ["O", 0.3481, 0.1521, 0.1568], ["O", 0.7729, 0.2464, 0.5846], ["O", 0.6198, 0.5907, 0.176], ["Zr", 0.3969, 0.5238, 0.8832], ["Zr", 0.8825, 0.8693, 0.1218], ["O", 0.6497, 0.9691, 0.6908], ["Zr", 0.9565, 0.6297, 0.928], ["O", 0.0364, 0.4296, 0.3241], ["N", 0.6343, 0.6812, 0.6673], ["Zr", 0.1717, 0.0452, 0.6244], ["O", 0.6191, 0.05, 0.46], ["O", 0.401, 0.3231, 0.9405], ["O", 0.0237, 0.0789, 0.5301], ["O", 0.7993, 0.4942, 0.5935], ["Zr", 0.0051, 0.0071, 0.9006], ["Zr", 0.3401, 0.1411, 0.3416], ["O", 0.254, 0.4202, 0.7889], ["O", 0.0941, 0.6029, 0.5354], ["N", 0.1533, 0.0754, 0.2821], ["O", 0.09, 0.9235, 0.7397], ["O", 0.3201, 0.6694, 0.4483], ["Zr", 0.0103, 0.9855, 0.3716], ["O", 0.849, 0.0232, 0.7888], ["O", 0.9216, 0.2166, 0.3422], ["Zr", 0.4547, 0.6401, 0.5852], ["Zr", 0.5698, 0.4702, 0.2883], ["O", 0.9564, 0.2057, 0.1043], ["O", 0.047, 0.9553, 0.0765], ["O", 0.9674, 0.7997, 0.2772], ["O", 0.0303, 0.3654, 0.5701], ["N", 0.1607, 0.309, 0.0674], ["O", 0.2916, 0.4603, 0.5609], ["O", 0.6228, 0.0946, 0.1943], ["O", 0.6837, 0.7843, 0.3873], ["O", 0.9418, 0.4866, 0.0703], ["Zr", 0.6455, 0.6821, 0.0265], ["O", 0.5348, 0.1926, 0.6534], ["Zr", 0.2472, 0.6914, 0.1044], ["Hf", 0.2429, 0.9931, 0.0994], ["O", 0.8424, 0.5551, 0.3655], ["Zr", 0.609, 0.0065, 0.0228], ["N", 0.6101, 0.1427, 0.9018], ["Zr", 0.8913, 0.3835, 0.456], ["O", 0.4432, 0.2753, 0.4526], ["O", 0.8103, 0.0297, 0.0431], ["O", 0.503, 0.4549, 0.7026], ["Zr", 0.7232, 0.1486, 0.7467], ["O", 0.609, 0.8393, 0.9018], ["O", 0.4417, 0.688, 0.0015], ["Zr", 0.7606, 0.8358, 0.7633], ["O", 0.3719, 0.6673, 0.7632], ["O", 0.9874, 0.456, 0.8359], ["O", 0.1343, 0.8692, 0.4859], ["O", 0.7031, 0.3273, 0.3444], ["O", 0.2652, 0.8396, 0.2202], ["O", 0.4631, 0.825, 0.5301], ["O", 0.7539, 0.3332, 0.8374], ["Zr", 0.6884, 0.5148, 0.7422], ["O", 0.1998, 0.0676, 0.934], ["O", 0.0681, 0.6893, 0.0603], ["Zr", 0.3151, 0.8509, 0.4042], ["O", 0.0196, 0.2001, 0.8599], ["O", 0.2418, 0.8258, 0.9756], ["Zr", 0.6292, 0.9311, 0.3089], ["O", 0.5244, 0.3405, 0.151], ["O", 0.2526, 0.1999, 0.6984], ["Zr", 0.3816, 0.3202, 0.6385], ["O", 0.2469, 0.3158, 0.3154]]}, "run_times": ["r²SCAN and HSE06 on the channel's crystal in our DFT code (8 atoms): 41 s on 16 vCPUs (AMD EPYC).", "melt, quench and vibrations of the glass with PET-MAD, 6 runs (99 atoms): 1,771 to 2,598 s each on 4 vCPUs (AMD EPYC).", "r²SCAN relaxation of the glass in our DFT code, 6 runs (99 atoms): 144 to 706 s each on 16 vCPUs (AMD EPYC, Intel Xeon).", "levels of the glass in our DFT code, once with HSE06 and twice with dielectric-dependent PBE0, 6 runs (99 atoms): 232 to 446 s each on 16 vCPUs (AMD EPYC, Intel Xeon).", "melt and quench of the insulator on the channel with PET-MAD, 10 runs (227 atoms): 997 to 1,255 s each on 16 vCPUs (AMD EPYC).", "r²SCAN relaxation of the stack in our DFT code, 10 runs (227 atoms): 171 to 513 s each on 16 vCPUs (AMD EPYC, Intel Xeon)."]}